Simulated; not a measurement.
{"formula": "TiV2Ga3", "space_group": "Cmmm", "property": "plasma frequency and Fermi velocity", "method": {"name": "r²SCAN", "program": "The DFT code and BoltzTraP2 26.3.1", "known_error": "In our tests on 28 metals, its plasma frequencies missed the measured ones by 13% in the median and were mostly too high, most of all in the magnets Fe and FeSn, at 1.7 and 2.6 times the measured."}, "notes": ["BoltzTraP2 interpolated the bands from 192 irreducible k-points. The sums over the Fermi surface are at 300 K, without spin–orbit coupling. The plasma frequency is Drude's, unscreened. All electrons are taken to have one mean free path λ, which isn't calculated. Correlations that make electrons heavier are left out.", "These are the figures of the magnetic order that is given, and can change much with that order.", "The remaining notes are on the crystal's structure and ground state.", "r²SCAN's large moments on V made several metals' volumes over 5% too large in our tests."], "caution": "The crystal's structure or ground state is in some doubt; see the notes after the results.", "structure": {"cell": {"a": 3.891, "b": 11.53, "c": 3.925}, "sites": [["Ti", "2a", 0, 0, 0], ["V", "4i", 0, 0.3266, 0], ["Ga", "2c", 0.5, 0, 0.5], ["Ga", "4j", 0, 0.1664, 0.5]], "relaxed_in": "r²SCAN", "starting_structure": "a calculated one from the Alexandria database"}, "values": {"plasma_frequency_eV": 3.52, "rms_fermi_velocity_1e5_m_per_s": 4.11, "resistivity_times_mean_free_path_1e-16_ohm_m2": 17.3, "lowest_plasma_frequency_eV": 2.54, "highest_plasma_frequency_eV": 4.37, "resistivity_times_mean_free_path_along_best_axis_1e-16_ohm_m2": 11.7, "resistivity_times_mean_free_path_along_worst_axis_1e-16_ohm_m2": 29.6}, "ground_state": {"method": "r²SCAN", "program": "dft", "energy_above_hull_meV_per_atom": 0, "magnetic_order": "antiferromagnetic"}, "notes_on_the_results": {"notes": ["The plasma frequency is 4.37 eV along c, 3.39 along a and 2.54 along b, with a root mean square of 3.52. On their own k-mesh, these sums have 0.41 states per eV and atom at the Fermi level.", "The resistivity times λ is 11.7 × 10⁻¹⁶ Ω m² along c, 18.4 along a and 29.6 along b, with a harmonic mean of 17.3.", "The remaining notes are on the crystal's structure and ground state.", "Only some starts reach its moments, and DFT often gives such a metal moments that the real one lacks, so this one's may not be real."]}, "run_times": {"this_property": ["r²SCAN single point with band energies, 3 runs (12 atoms, 540 k-points, spin-polarised): from 15 s (bands at 76 k-points) to 37 s (bands at 320 k-points) on 16 vCPUs (AMD EPYC), summing to 78 s.", "BoltzTraP2, band interpolation and Boltzmann transport, 2 runs (12 atoms, 12 bands): 5 s (76 irreducible k-points) and 5 s (192 irreducible k-points) on 4 vCPUs (AMD EPYC).", "Together these used 21 vCPU-minutes."]}}